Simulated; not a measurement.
{"formula": "K2CoPt2S4", "space_group": "C2/m", "property": "electric field gradients and quadrupole couplings", "method": {"name": "r²SCAN", "program": "dft", "known_error": "In our tests on 74 crystals, none a known magnet or with a U, 83 quadrupole couplings lay typically 10% from the measured ones, but small ones can be far off, and in four salts with nearly degenerate d orbitals Fe's Mössbauer splittings were mostly 1.6 to 3 times too large."}, "notes": ["The gradients are for atoms at rest. Vzz is the tensor's principal value of largest size. A coupling is the size of eQVzz/h, for the isotope's tabulated quadrupole moment Q (Stone, IAEA, INDC(NDS)-0833, 2021). A site's number counts its element's sites in the structure's order.", "Spin–orbit coupling is left out, which can move the gradients at and beside Pt. In our tests it moved some heavy elements' by next to nothing, and Bi's in Bi₂Se₃ by over half.", "The gradients are those of the magnetic state, whose order, uneven filling of the orbitals or slight distortion can give a site a gradient or an asymmetry that the structure's symmetry forbids. Where it makes a site's atoms differ, the largest is given. An NQR line leaves out the hyperfine field of that order, which would split it.", "The remaining notes are on the crystal's structure and ground state.", "r²SCAN's large moments can open a gap in a chalcogenide or pnictide of Fe, Co or Ni that is really a metal, as FeSe is, though a real gap may also be over twice as wide.", "r²SCAN can choose the wrong magnetic order, or give one to a crystal that really has none."], "caution": "Some of these results are doubtful; see the notes after them.", "values": {"sites": {"K": {"Vzz_1e21_V_per_m2": -1.54, "asymmetry": 0.81, "isotope": "39K", "quadrupole_coupling_size_MHz": 2.24, "highest_NQR_line_MHz": 1.24}, "Co": {"Vzz_1e21_V_per_m2": 10.2, "asymmetry": 0.55, "Vzz_axis": "at 47° to its shortest bond (to S)", "isotope": "59Co", "quadrupole_coupling_size_MHz": 103, "highest_NQR_line_MHz": 21.5}, "Pt1": {"Vzz_1e21_V_per_m2": null}, "Pt2": {"Vzz_1e21_V_per_m2": null}, "S": {"Vzz_1e21_V_per_m2": 6.21, "asymmetry": 0.95, "isotope": "33S", "quadrupole_coupling_size_MHz": 10.4, "highest_NQR_line_MHz": 5.95}}}, "structure": {"cell": {"a": 6.525, "b": 13.071, "c": 5.689, "beta": 120.36}, "sites": [["K", "4g", 0, 0.3433, 0], ["Co", "2a", 0, 0, 0], ["Pt", "2c", 0, 0, 0.5], ["Pt", "2d", 0, 0.5, 0.5], ["S", "8j", 0.1782, 0.1143, 0.3356]], "relaxed_in": "r²SCAN", "starting_structure": "a calculated one, made by putting other elements into a structure from the Materials Project or the Crystallography Open Database and relaxing it with the learned potential PET-OMat"}, "ground_state": {"method": "r²SCAN", "program": "dft", "energy_above_hull_meV_per_atom": 38, "magnetic_order": "antiferromagnetic", "kind_of_order_is_decided_in_this_method": false}, "notes_on_the_results": {"notes": ["In 10²¹ V/m², Vzz comes out as −12.4 (asymmetry 0.68) at Pt1 and −12.8 (asymmetry 0.73) at Pt2. That isn't given as a value, since it's what is left of large parts that cancel, on which our codes have disagreed.", "By Löwdin's projections, Co's d orbitals hold 7.79 electrons, and dxy + dx²−y² − (dxz + dyz)/2 − dz² is +0.53, with z along the axis of Vzz. These counts move charge from anions to cations, so they compare only between sites with like neighbours, and to about 0.03 electron. A positive imbalance makes Vzz more positive, but uneven p orbitals, which aren't counted, often outweigh it.", "Where the asymmetry is near 1, Vzz's sign and axis say little.", "The remaining notes are on the crystal's structure and ground state.", "The crystal's relaxation began in space group Fmmm with 9 atoms in the primitive cell, and didn't keep that symmetry.", "The magnetic order is undecided, since the lowest states are too close to rank with confidence.", "The gap depends on the order: in r²SCAN and on the same k-points, another state, with a net moment of 1.0 μB per formula unit, has a gap that is 0.17 eV narrower."]}, "run_times": {"this_property": ["r²SCAN single point with electric field gradients (18 atoms, 128 k-points, spin-polarised): 1.8 min on 16 vCPUs (Intel Xeon).", "r²SCAN single point (18 atoms, 128 k-points, spin-polarised): 2.7 min on 16 vCPUs (Intel Xeon).", "Together these used 71 vCPU-minutes."]}}